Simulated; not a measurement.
{"formula": "Rb4Ge(P2S6)2", "space_group": "C2/c", "property": "relaxed structure and ground state", "method": {"name": "LAK", "program": "VASP 6.6.1", "in_general": "The crystal is relaxed with density functional theory in VASP, a plane-wave PAW code, using LAK, a meta-GGA functional, with spin. DFT starts from a learned potential's guess (PET-MAD or PET-OMat) where that lies near the starting structure, and from the starting structure too where the guess goes far. A few collinear magnetic orders are tried wherever a moment survives, and the relaxation keeps the starting symmetry unless such an order lowers it. All this is at 0 K, for perfectly ordered crystals, without zero-point energy, spin–orbit coupling, a Hubbard U or long-range dispersion forces. VASP gives the energies, forces and stresses, and our own optimiser moves the atoms and the cell, with the stress corrected for the finite cutoff."}, "values": {"volume_Å3_per_atom": 27.92, "density_g_per_cm3": 2.61, "formation_energy_eV_per_atom": -0.824, "band_gap_eV": 2.64, "least_direct_gap_eV": 2.66, "magnetic_order": "none"}, "structure": {"cell": {"a": 12.379, "b": 8.106, "c": 23.746, "beta": 100.25}, "sites": [["Rb", "8f", 0.0947, 0.0744, 0.1865], ["Rb", "8f", 0.1868, 0.4804, 0.5472], ["Ge", "4e", 0, 0.5265, 0.25], ["P", "8f", 0.0929, 0.2981, 0.873], ["P", "8f", 0.1468, 0.4343, 0.3838], ["S", "8f", 0.0427, 0.3026, 0.4189], ["S", "8f", 0.0649, 0.3386, 0.6808], ["S", "8f", 0.071, 0.2164, 0.9476], ["S", "8f", 0.1403, 0.3687, 0.2938], ["S", "8f", 0.1866, 0.17, 0.8287], ["S", "8f", 0.198, 0.0697, 0.5787]], "relaxed_in": "LAK", "starting_structure": "a measured one from the Crystallography Open Database", "before_relaxation": {"space_group": "C2/c", "cell": {"a": 12.322, "b": 8.046, "c": 23.574, "beta": 100.62}, "sites": [["Rb", "8f", 0.0935, 0.0725, 0.1861], ["Rb", "8f", 0.1882, 0.4802, 0.5482], ["Ge", "4e", 0, 0.5259, 0.25], ["P", "8f", 0.0905, 0.2996, 0.8719], ["P", "8f", 0.146, 0.4361, 0.3837], ["S", "8f", 0.0431, 0.303, 0.4194], ["S", "8f", 0.0674, 0.343, 0.6817], ["S", "8f", 0.0683, 0.2154, 0.9465], ["S", "8f", 0.1393, 0.3682, 0.2941], ["S", "8f", 0.1826, 0.1726, 0.8266], ["S", "8f", 0.1983, 0.0642, 0.5784]]}}, "measured": ["Measured at an unlisted temperature: a = 12.322 Å, b = 8.046 Å, c = 23.574 Å and β = 100.62° (Morris et al., Journal of the American Chemical Society, 2012; COD 4119039). The relaxed volume is 2.1% larger. In the measured cell, the relaxed fractional coordinates put every atom within 0.07 Å of its measured place."], "notes_on_the_results": {"notes": ["Relaxed Rb₄Ge(P₂S₆)₂: space group C2/c, 42 atoms in the primitive cell, 27.92 Å³ per atom, 2.61 g/cm³", "Neighbours: Rb1 has 9 S at 3.27 to 3.97 Å [1 more S at 4.19 Å]. Rb2 has 10 S at 3.41 to 4.02 Å. Ge has 4 S (2 at 2.24 and 2 at 2.26 Å) [GeS₄ tetrahedron, angles 106 to 121°]. P1 and P2 have 3 S at 1.96 to 2.19 Å and 1 P at 2.27 Å. S1 has 1 P at 1.97 Å and 4 Rb (1 at 3.33, 2 at 3.55 and 1 at 4.02 Å). S2 has 1 P at 2.16 Å, 1 Ge at 2.24 Å (P–S–Ge 96°) and 2 Rb at 3.37 and 3.92 Å. S3 and S6 have 1 P at 1.96 to 1.97 Å and 3 Rb at 3.27 to 3.86 Å. S4 has 1 P at 2.19 Å, 1 Ge at 2.26 Å (P–S–Ge 102°) and 3 Rb (1 at 3.46, 1 at 3.64 and 1 at 3.85 Å). S5 has 1 P at 1.99 Å and 4 Rb (2 at 3.44 to 3.48 and 2 at 3.91 to 3.97 Å). The shortest Rb–P distance is 3.84 Å.", "Formation energy: −0.824 eV per atom, from bcc Rb (space group Im-3m), Ge (space group Fd-3m), black P (space group Cmce; measured enthalpies usually start from red P or else from white P, which lies higher) and orthorhombic S₈ (space group Fddd).", "Magnetism: no moments survive from a start with parallel spins.", "Band gap (LAK): 2.64 eV, indirect, from a point near k = (0.43, 0.03, −0.56) to a point near k = (0, 0.17, 0). At their nearest, the two edges' k-points lie 0.27 Å⁻¹ apart. The least direct gap is 2.66 eV, at Γ. Here k is in the reciprocal axes of the conventional cell."]}, "run_times": {"this_calculation": ["The learned potential PET-MAD, first guess at the structure, which DFT may not use (42 atoms): 11 s on 4 vCPUs (Intel Xeon).", "VASP, LAK single point, 2 runs (42 atoms): 7.4 min (9 k-points, spin-polarised, light settings) and 83 min (24 k-points) on 16 vCPUs (AMD EPYC).", "The learned potential PET-OMat, finite-difference Hessian to precondition DFT's relaxation (42 atoms): 11 s on 4 vCPUs (Intel Xeon).", "VASP, LAK relaxation (42 atoms, 9 k-points, 4 steps): 42 min on 16 vCPUs (AMD EPYC).", "VASP, LAK single point with band energies (42 atoms, 9 k-points, bands at 89 k-points): 83 min on 16 vCPUs (Intel Xeon).", "Together these used 57 vCPU-hours."]}}